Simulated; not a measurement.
{"formula": "SrLaCuSbO6", "space_group": "Pc", "property": "magnetic ground state among collinear orders", "method": {"name": "r²SCAN+U (U = 3 eV on Cu)", "program": "dft", "known_error": "It can choose the wrong order, or give one to a crystal that really has none, and on three antiferromagnets of divalent Cu in our tests, r²SCAN with a U made the strongest coupling 1.3 to 1.9 times the measured one. Its competing phases and elements may have used one too. Put on one zero, their energies agreed within 0.13 meV per atom in nine of ten, but about one magnetic run in fifty ended in another state."}, "notes": ["The moments are spins alone, and a site's is that within a sphere whose radius is about 0.4 of its atom's shortest bond.", "A label such as O1 counts that element's sites, in the structure's order.", "The values with spin–orbit coupling rest on a further run, with no atom moved and the spins started along c. All the others leave it out.", "In our tests on ten oxides and oxychlorides of divalent Cu, the gap in r²SCAN with a U missed measured ones by 0.4 eV on average, and was from 1.0 too narrow to 0.4 too wide."], "caution": "Some of these results are doubtful; see the notes after them.", "values": {"magnetic_order": "antiferromagnetic", "kind_of_order_is_decided_in_this_method": true, "net_moment_μB_per_formula_unit": 0.0, "site_moments_μB": {"Cu": [0.72, -0.72], "O1": [0.04, -0.04], "O2": [0.04, -0.04], "O3": [0.05, -0.05], "O4": [0.05, -0.05]}, "with_spin_orbit": {"sizes_of_spin_moments_μB": {"Cu": 0.72}}, "without_it_on_the_same_k_points": {"sizes_of_spin_moments_μB": {"Cu": 0.72}}, "list_of_orders": [{"order": "the ground state's order (spins opposed in all of the Cu–Cu pairs at 5.50 Å, all at 5.52 Å and half at 5.73 Å)", "energy_meV_per_magnetic_atom": -7.6}, {"order": "spins opposed in all of the Cu–Cu pairs at 5.50 Å, all at 5.52 Å and all at 5.73 Å", "energy_meV_per_magnetic_atom": -7.6}, {"order": "spins opposed in all of the Cu–Cu pairs at 5.50 Å, all at 5.52 Å and none at 5.73 Å", "energy_meV_per_magnetic_atom": -7.6}, {"order": "spins opposed in none of the Cu–Cu pairs at 5.50 Å, all at 5.52 Å and all at 5.73 Å", "energy_meV_per_magnetic_atom": -5.7}, {"order": "parallel spins", "energy_meV_per_magnetic_atom": 0}]}, "structure": {"cell": {"a": 5.497, "b": 5.517, "c": 10.058, "beta": 122.47}, "sites": [["Sr", "2a", 0, 0.2229, 0], ["La", "2a", 0.4663, 0.2826, 0.4955], ["Cu", "2a", 0.2385, 0.2482, 0.7496], ["Sb", "2a", 0.7353, 0.2496, 0.2481], ["O", "2a", 0.0042, 0.4734, 0.7938], ["O", "2a", 0.0658, 0.0365, 0.2917], ["O", "2a", 0.4173, 0.4731, 0.2084], ["O", "2a", 0.4795, 0.0371, 0.7025], ["O", "2a", 0.5774, 0.268, 0.0216], ["O", "2a", 0.8768, 0.2387, 0.4739]], "relaxed_in": "r²SCAN+U (U = 3 eV on Cu)", "starting_structure": "a calculated one from the Materials Project"}, "ground_state": {"method": "r²SCAN+U", "program": "dft", "energy_above_hull_meV_per_atom": 22}, "notes_on_the_results": {"notes": ["By their coarse meshes of k-points, the list's energies can be several meV off.", "Spins are opposed in all of the Cu–Cu pairs at 5.50 Å and in all at 5.52 Å. The spins form alternating (1 1 −1) layers, 3.9 Å apart.", "This is the lowest state found from 13 collinear starts. The list's distances and energies, per Cu, are from rougher runs with fewer k-points, on the structure relaxed from parallel spins. With the full k-points, and relaxed only where that promised a gain, this state lies 7.6 meV per Cu below parallel spins. Relaxing this order promised next to no gain, so its structure is the one to which the parallel start relaxed. The list leaves out further states, from −5.6 up.", "The electrons with a U may settle in several states, and this is the lowest that a search found in this cell."]}}